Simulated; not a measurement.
{"formula": "CuMnPu2O8", "space_group": "Cmmm", "property": "magnetic ground state among collinear orders", "method": {"name": "r²SCAN+U (U = 1.7 eV on Mn and 1 eV on Pu)", "program": "dft", "known_error": "On oxides and halides with a U in our tests, it told rightly whether a magnet has a net moment or is an antiferromagnet in 158 of 184, missed measured ordered moments by 0.3 μB on average, and gave an order to 10 of 11 that really have none."}, "notes": ["The moments are spins alone, and a site's is that within a sphere whose radius is about 0.4 of its atom's shortest bond.", "A label such as O1 counts that element's sites, in the structure's order.", "The values with spin–orbit coupling rest on a further run, with no atom moved and the spins started along c. All the others leave it out. A small change in an actinide's spin doesn't show that the coupling matters little.", "r²SCAN binds monovalent Cu in oxides too weakly against divalent Cu and the metal, by about 0.1 eV for each Cu atom in our test against measurement. So it makes Cu₂O unstable against CuO and Cu, though the real one is stable.", "The moments on plutonium are the spins alone, without the orbital moment, which opposes the spin and is usually as large or larger. The real moments on plutonium, and their order, may be quite different, or they may vanish.", "The ground state's two gaps alone don't show whether spin–orbit coupling has inverted the bands."], "caution": "Some of these results are doubtful; see the notes after them.", "values": {"magnetic_order": "ferrimagnetic", "kind_of_order_is_decided_in_this_method": true, "net_moment_μB_per_formula_unit": 8.0, "magnetisation_T": 0.65, "site_moments_μB": {"Cu": -0.73, "Mn": 2.84, "Pu": 2.83, "O1": -0.14, "O2": -0.07, "O3": -0.21}, "with_spin_orbit": {"sizes_of_spin_moments_μB": {"Cu": 0.72, "Mn": 2.84, "Pu": 2.64, "O": {"from": 0.06, "to": 0.18}}, "net_spin_moment_μB_per_formula_unit": 7.73}, "without_it_on_the_same_k_points": {"sizes_of_spin_moments_μB": {"Cu": 0.73, "Mn": 2.84, "Pu": 2.83, "O": {"from": 0.07, "to": 0.21}}, "net_spin_moment_μB_per_formula_unit": 8.0}, "list_of_orders": [{"order": "parallel spins on Mn and Pu with Cu opposed", "energy_meV_per_magnetic_atom": 0}, {"order": "spins opposed in none of the Pu–Pu pairs at 3.42 Å, none at 3.46 Å, half of the Mn–Pu pairs at 3.62 Å, none at 3.70 Å and half of the Mn–Mn pairs at 4.53 Å", "energy_meV_per_magnetic_atom": 10.9}, {"order": "spins opposed in none of the Pu–Pu pairs at 3.42 Å, all at 3.46 Å, none of the Mn–Pu pairs at 3.62 Å, none at 3.70 Å and none of the Mn–Mn pairs at 4.53 Å", "energy_meV_per_magnetic_atom": 23}, {"order": "spins opposed in all of the Pu–Pu pairs at 3.42 Å, all at 3.46 Å, half of the Mn–Pu pairs at 3.62 Å, half at 3.70 Å and all of the Mn–Mn pairs at 4.53 Å", "energy_meV_per_magnetic_atom": 34}, {"order": "Mn opposed to Pu (spins opposed in none of the Pu–Pu pairs at 3.42 Å, none at 3.46 Å, all of the Mn–Pu pairs at 3.62 Å, all at 3.70 Å and none of the Mn–Mn pairs at 4.53 Å)", "energy_meV_per_magnetic_atom": 60}]}, "structure": {"cell": {"a": 6.391, "b": 6.572, "c": 6.881}, "sites": [["Cu", "2a", 0, 0, 0], ["Mn", "2d", 0, 0, 0.5], ["Pu", "4l", 0, 0.5, 0.2513], ["O", "4g", 0.2951, 0, 0], ["O", "4h", 0.2915, 0, 0.5], ["O", "8n", 0, 0.1856, 0.2719]], "relaxed_in": "r²SCAN+U (U = 1.7 eV on Mn and 1 eV on Pu)", "starting_structure": "a calculated one from the Alexandria database"}, "ground_state": {"method": "r²SCAN+U", "program": "dft", "energy_above_hull_meV_per_atom": 177}, "notes_on_the_results": {"notes": ["By their coarse meshes of k-points, the list's energies can be several meV off.", "Spins are parallel out to 3.42 Å, and opposed in all of the Cu–Mn pairs at 3.44 Å and in none of the Pu–Pu pairs at 3.46 Å.", "This is the lowest state found from 36 collinear starts. The list's distances and energies, per Cu or Mn or Pu atom, are from rougher runs with fewer k-points, on the structure relaxed from parallel spins. With the two compared states relaxed and with the full k-points, the best other state of short period whose large spins aren't parallel (spins opposed in none of the Pu–Pu pairs at 3.42 Å, all at 3.46 Å, none of Mn–Pu at 3.62 Å, none at 3.70 Å and none of Mn–Mn at 4.53 Å) lies 19.0 meV per Cu or Mn or Pu atom higher. An order that turns over less often, as with two layers up and two down, or unevenly, as with one spin in four, lies closer to parallel spins, at +10.6 meV per Cu or Mn or Pu atom with the full k-points, but isn't counted as the best other state. The gap depends on the magnetic order: on the k-points of the final runs in r²SCAN+U, an order with opposed spins at +19.0 meV per Cu or Mn or Pu atom has a gap about 0.4 eV wider than the given order's. The list leaves out further states, from +24 up.", "An order of the f orbitals strains the crystal by up to 1.1% and shifts atoms by up to 0.09 Å, which is averaged out in the structure that is given.", "The electrons with a U may settle in several states, and this is the lowest that a search found in this cell. The orbitals with a U have less symmetry than the starting structure, and the atoms were free to follow. An order of f orbitals can distort a crystal far more here than it really does.", "The crystal has moments on Cu, which has no U, and in our tests on such compounds so narrow a gap in r²SCAN+U was typically a seventh of HSE06's."]}}